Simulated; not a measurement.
{"material": "Pmmn Cu₃Sn(001) on P6₃/mmc Hf₂S(10-12)", "family": "joints between two conductors", "design": {"substrate": "Hf2S", "film": "Cu3Sn", "fit": 1}, "method": "One abrupt interface between two stoichiometric slabs in vacuum, at 0 K, with the film strained to the substrate. Indices are on the axes of each space group's standard setting. Each crystal was relaxed beforehand in r²SCAN+rVV10 in VASP. The learned potential PET-MAD ranked its faces and endings, and with D3 chose the arrangement, and but for magnetic metals and some other magnets set the film's thinning and inner displacements and each slab's far face, which DFT holds as they are. r²SCAN+rVV10 in our DFT code (PAW, 480 eV, dipole correction) relaxed up to 6 Å on each side of the interface, and the same atoms of each slab alone, for up to three pairs of endings. The values are those of the pair with the highest work of separation less the cost of its two cuts, which is the potential's less what the bare slabs gain in DFT.", "check_against_measurements": {"summary": "The works were compared with published values for 30 pairs. The 6 pairs of solid elements, whose values rest on estimated surface energies, were 0.27 J/m² off (root mean square), but the 24 of a metal on a carbide, nitride or boride, mostly measured as liquid drops and then raised by 28% (the median by which the solid metals' calculated surface energies exceed their liquids' measured surface tensions), were 1.3 J/m² too high on average, and their differences hardly beat predicting none (1.15 against 1.26 J/m²). The work functions of 41 faces, nearly all of elements, were 0.31 eV off, and 0.11 eV too low on average. Works between other compounds, and the distance, are unchecked. About a fifth of the library was added after this comparison: most of its magnets, ordered alloys and semimetals, every crystal of over 24 atoms, and those with Pr, Nd or a noble gas.", "properties": {"work of separation": {"bar": "missed, with an error in a change of 1.18 J/m², against a bar of 0.45 and 1.44 for predicting no change", "least_change_taken_as_resolved": "1.45 J/m²"}, "contact potential": {"bar": "missed, with an error in a change of 0.41 eV, against a bar of 0.30 and 0.82 for predicting no change", "least_change_taken_as_resolved": "0.45 eV"}}}, "warnings": ["Nothing tests how far the two crystals would react in time, or whether this interface could be grown. Other faces, endings or oxygen contents can give very different values."], "caution": "Some of these results are doubtful; see the notes after them.", "substrate": {"formula": "Hf2S", "space_group": "P6_3/mmc", "lattice_lengths_A": [3.366, 3.366, 11.71], "face": "(10-12)", "cells_in_the_ending": 1, "outer_planes_before_relaxing": "Hf, Hf at 0.7 Å, Hf₂S₂ at 1.7 Å, Hf at 2.6 Å", "on_the_relaxed_bare_face": "each element's outermost atom lies at a depth of 0.0 Å for Hf and 1.3 Å for S", "bare_work_function_eV": 3.94}, "film": {"formula": "Cu3Sn", "space_group": "Pmmn", "lattice_lengths_A": [4.282, 5.459, 4.757], "face": "(001)", "cells_in_the_ending": 1, "outer_planes_before_relaxing": "CuSn, Cu₂ at 0.9 Å, Cu₂ at 2.4 Å", "on_the_relaxed_bare_face": "each element's outermost atom lies at a depth of 0.0 Å for Sn and 0.5 Å for Cu", "note": "The lattice lengths are the unstrained crystal's, and the bare levels the strained film's.", "bare_work_function_eV": 4.63}, "fit": "4 cells of Cu₃Sn(001) on 2 of Hf₂S(10-12), with [1-10] along [1-210], in 88.1 Å² and 156 atoms; the film is strained by −2.4% and −3.5% in the plane and +3.9% along its normal", "values": {"work_of_separation_J_per_m2": 2.83, "shortest_distance_across_A": 2.46, "contact_potential_eV": 0.69}, "standard_errors": {}, "definitions": {"work_of_separation_J_per_m2": "The energy to part the interface into two relaxed slabs, with the film still strained.", "shortest_distance_across_A": "The shortest distance between an atom of the substrate and one of the film.", "contact_potential_eV": "The film's work function less the substrate's, on the bare faces that join."}, "search": ["the learned potential PET-MAD, with D3's dispersion, relaxed 30 placings of 3 pairs of endings, and has a work of separation of 2.93 J/m² for this one", "Hf₂S ends, before relaxing and in one cell of its face, in Hf, Hf at 0.7 Å, Hf₂S₂ at 1.7 Å, Hf at 2.6 Å", "Cu₃Sn ends, before relaxing and in one cell of its face, in CuSn, Cu₂ at 0.9 Å, Cu₂ at 2.4 Å"], "other_endings": ["in the same DFT with Hf₂S ending in Hf, Hf₂S₂ at 1.0 Å, Hf at 1.9 Å, Hf at 2.6 Å, which ranks 0.55 J/m² behind: contact potential +1.09 eV and work of separation 2.21 J/m², with a bare work function of 3.54 eV for Hf₂S and Cu–Hf nearest across (its joined cell's furthest atom, of Cu, moved 1.37 Å; less sure, for a rearranged joined cell)", "in the same DFT with Hf₂S ending in Hf₂S₂, Hf at 1.0 Å, Hf at 1.7 Å, Hf₂S₂ at 2.7 Å, which ranks 1.15 J/m² behind: contact potential +0.55 eV and work of separation 1.70 J/m², with a bare work function of 4.08 eV for Hf₂S and Cu–S nearest across (its joined cell's furthest atom, of Sn, moved 1.08 Å)"], "bonding": "shortest distance across 2.46 Å (Cu–S, the film's atom first); contacts within 1.17 times their covalent radii and 0.7 Å of both atoms' shortest: Cu–S 1.1 per nm² at 2.46 Å, Cu–Hf 23.8 per nm² at 2.57–3.23 Å, Sn–Hf 11.4 per nm² at 2.79–3.28 Å", "structure": {"cell_A": [[-6.732, 0.0, 0.0], [-3.366, -13.081, 0.0], [0.0, 0.0, 40.32]], "symbols": "Hf S S Hf Hf Hf Hf S S Hf Hf Hf Hf S S Hf Hf Hf Hf S S Hf Hf Hf Hf S S Hf Hf Hf Hf S S Hf Hf Hf Hf S S Hf Hf Hf Hf S S Hf Hf Hf Hf S S Hf Hf Hf Hf S S Hf Hf Hf Sn Cu Cu Cu Cu Cu Cu Sn Sn Cu Cu Cu Cu Cu Cu Sn Sn Cu Cu Cu Cu Cu Cu Sn Sn Cu Cu Cu Cu Cu Cu Sn Sn Cu Cu Cu Cu Cu Cu Sn Sn Cu Cu Cu Cu Cu Cu Sn Sn Cu Cu Cu Cu Cu Cu Sn Sn Cu Cu Cu Cu Cu Cu Sn Sn Cu Cu Cu Cu Cu Cu Sn Sn Cu Cu Cu Cu Cu Cu Sn Sn Cu Cu Cu Cu Cu Cu Sn Sn Cu Cu Cu Cu Cu Cu Sn", "substrate_atoms": 60, "positions_from_the_learned_potential_A": [[-5.05, -4.5, 6.95], [-5.05, -9.04, 6.87], [-3.37, -2.58, 6.84], [-3.38, -7.06, 7.09], [-6.73, -0.23, 7.96], [-3.37, -10.22, 8.45], [-6.73, -3.25, 9.43], [-3.37, -7.82, 9.54], [-5.05, -1.29, 9.55], [-5.05, -5.8, 9.64], [-5.05, -11.91, 10.42], [-5.05, -8.96, 11.16], [-5.05, -1.98, 12.05], [-5.05, -6.52, 12.13], [-3.37, -13.06, 12.13], [-3.37, -4.51, 12.22], [-6.73, -10.62, 13.09], [-3.37, -7.65, 13.78], [-6.71, -0.65, 14.69], [-3.33, -5.21, 14.73], [-5.04, -11.76, 14.73], [-5.02, -3.21, 14.78], [-5.07, -9.34, 15.68], [-5.04, -6.34, 16.35], [-5.01, -12.41, 17.23], [-4.97, -3.83, 17.23], [-3.42, -10.4, 17.38], [-3.26, -1.87, 17.49], [-6.76, -8.16, 18.22], [-3.25, -4.76, 18.76], [-1.69, -4.5, 6.95], [-8.42, -9.04, 6.87], [-6.73, -2.58, 6.84], [-6.74, -7.06, 7.09], [-3.36, -0.23, 7.96], [-6.74, -10.22, 8.45], [-3.37, -3.25, 9.43], [-6.73, -7.82, 9.54], [-1.68, -1.29, 9.55], [-1.69, -5.8, 9.64], [-8.41, -11.91, 10.42], [-8.42, -8.96, 11.16], [-1.68, -1.98, 12.05], [-1.68, -6.52, 12.13], [-6.73, -13.06, 12.13], [-6.73, -4.51, 12.22], [-3.37, -10.62, 13.09], [-6.75, -7.66, 13.78], [-3.38, -0.66, 14.69], [-6.71, -5.22, 14.72], [-8.42, -11.76, 14.81], [-1.66, -3.2, 14.8], [-8.45, -9.33, 15.7], [-1.67, -6.36, 16.43], [-8.43, -12.41, 17.57], [-1.5, -3.86, 17.27], [-6.76, -10.47, 17.28], [-6.62, -1.91, 17.48], [-3.55, -7.99, 18.32], [-6.45, -5.18, 18.84], [-7.61, -6.24, 33.48], [-2.98, -7.88, 33.07], [-5.26, -7.04, 32.46], [-3.21, -5.45, 32.45], [-4.06, -8.72, 30.96], [-1.9, -7.04, 30.96], [-2.14, -4.61, 30.31], [-4.24, -6.24, 29.98], [-7.61, -6.24, 28.52], [-2.98, -7.88, 28.25], [-5.28, -7.05, 27.55], [-3.21, -5.44, 27.55], [-4.05, -8.71, 26.05], [-1.91, -7.05, 26.05], [-2.14, -4.57, 25.34], [-4.23, -6.27, 25.22], [-7.69, -6.31, 23.64], [-3.01, -7.89, 23.09], [-5.35, -7.15, 23.0], [-3.24, -5.32, 23.01], [-4.32, -8.96, 21.17], [-8.39, -6.66, 19.77], [-2.05, -4.57, 21.03], [-4.15, -6.42, 20.83], [-5.08, -9.51, 33.48], [-7.18, -11.15, 33.07], [-2.74, -10.31, 32.46], [-7.42, -8.72, 32.45], [-8.27, -11.99, 30.96], [-6.1, -10.31, 30.96], [-6.34, -7.88, 30.31], [-8.45, -9.51, 29.98], [-5.08, -9.51, 28.52], [-7.19, -11.15, 28.25], [-2.75, -10.32, 27.55], [-7.41, -8.71, 27.55], [-8.26, -11.98, 26.05], [-6.12, -10.32, 26.05], [-6.35, -7.91, 25.35], [-8.46, -9.55, 25.06], [-5.13, -9.7, 23.62], [-7.2, -11.3, 22.97], [-2.77, -10.35, 22.63], [-7.44, -8.81, 22.71], [-8.63, -11.99, 20.82], [-6.29, -10.26, 20.82], [-6.41, -7.7, 20.76], [-8.61, -9.34, 20.35], [-9.29, -12.78, 33.48], [-1.29, -1.34, 33.07], [-3.58, -0.5, 32.46], [-4.9, -11.99, 32.45], [-2.38, -2.18, 30.96], [-0.21, -0.5, 30.96], [-3.82, -11.15, 30.31], [-5.93, -12.78, 29.98], [-9.29, -12.78, 28.52], [-1.3, -1.34, 28.25], [-3.59, -0.51, 27.55], [-4.89, -11.98, 27.55], [-2.37, -2.17, 26.05], [-0.23, -0.51, 26.05], [-3.81, -11.18, 25.39], [-5.9, -12.81, 24.85], [-9.42, -12.83, 23.48], [-1.31, -1.22, 22.26], [-3.73, -0.55, 22.19], [-4.77, -11.86, 22.01], [-2.75, -2.3, 20.36], [-0.36, -0.25, 19.6], [-4.02, -10.91, 19.71], [-6.24, -12.73, 19.89], [-3.4, -2.97, 33.48], [-5.5, -4.61, 33.07], [-1.06, -3.77, 32.46], [-5.74, -2.18, 32.45], [-6.59, -5.45, 30.96], [-4.42, -3.77, 30.96], [-4.66, -1.34, 30.31], [-6.77, -2.97, 29.98], [-3.4, -2.97, 28.52], [-5.5, -4.61, 28.25], [-1.07, -3.78, 27.55], [-5.73, -2.17, 27.55], [-6.57, -5.44, 26.05], [-4.44, -3.78, 26.05], [-4.65, -1.3, 25.34], [-6.76, -2.91, 25.21], [-3.28, -2.76, 23.51], [-5.45, -4.54, 23.61], [-0.96, -3.67, 22.97], [-5.68, -2.17, 22.73], [-6.53, -5.36, 21.51], [-4.53, -3.81, 21.15], [-4.89, -1.31, 19.72], [-6.89, -2.79, 20.47]], "relaxed_positions_A": [[-5.05, -4.5, 6.95], [-5.05, -9.04, 6.87], [-3.37, -2.58, 6.84], [-3.38, -7.06, 7.09], [-6.73, -0.23, 7.96], [-3.37, -10.22, 8.45], [-6.73, -3.25, 9.43], [-3.37, -7.82, 9.54], [-5.05, -1.29, 9.55], [-5.05, -5.8, 9.64], [-5.05, -11.91, 10.42], [-5.05, -8.96, 11.16], [-5.05, -1.98, 12.05], [-5.05, -6.52, 12.13], [-3.37, -13.06, 12.13], [-3.37, -4.51, 12.22], [-6.73, -10.62, 13.09], [-3.37, -7.65, 13.78], [-6.69, -0.65, 14.71], [-3.33, -5.2, 14.73], [-5.04, -11.77, 14.74], [-5.02, -3.19, 14.8], [-5.06, -9.34, 15.67], [-5.04, -6.34, 16.34], [-4.99, -12.39, 17.26], [-4.98, -3.84, 17.27], [-3.41, -10.36, 17.37], [-3.26, -1.85, 17.52], [-6.74, -8.14, 18.23], [-3.25, -4.75, 18.81], [-1.69, -4.5, 6.95], [-8.42, -9.04, 6.87], [-6.73, -2.58, 6.84], [-6.74, -7.06, 7.09], [-3.36, -0.23, 7.96], [-6.74, -10.22, 8.45], [-3.37, -3.25, 9.43], [-6.73, -7.82, 9.54], [-1.68, -1.29, 9.55], [-1.69, -5.8, 9.64], [-8.41, -11.91, 10.42], [-8.42, -8.96, 11.16], [-1.68, -1.98, 12.05], [-1.68, -6.52, 12.13], [-6.73, -13.06, 12.13], [-6.73, -4.51, 12.22], [-3.37, -10.62, 13.09], [-6.74, -7.66, 13.79], [-3.39, -0.65, 14.72], [-6.72, -5.21, 14.72], [-8.42, -11.75, 14.81], [-1.65, -3.18, 14.81], [-8.45, -9.31, 15.7], [-1.67, -6.35, 16.42], [-8.44, -12.37, 17.68], [-1.52, -3.86, 17.28], [-6.76, -10.44, 17.27], [-6.62, -1.91, 17.51], [-3.54, -7.97, 18.32], [-6.47, -5.17, 18.88], [-7.61, -6.27, 33.57], [-2.98, -7.91, 33.16], [-5.27, -7.07, 32.55], [-3.22, -5.48, 32.54], [-4.07, -8.75, 31.05], [-1.9, -7.07, 31.05], [-2.14, -4.64, 30.4], [-4.25, -6.27, 30.07], [-7.61, -6.27, 28.62], [-2.99, -7.91, 28.34], [-5.28, -7.08, 27.64], [-3.21, -5.47, 27.64], [-4.06, -8.74, 26.14], [-1.92, -7.08, 26.14], [-2.15, -4.61, 25.43], [-4.23, -6.31, 25.26], [-7.7, -6.34, 23.69], [-3.0, -7.91, 23.1], [-5.35, -7.18, 23.02], [-3.25, -5.34, 23.03], [-4.31, -8.98, 21.21], [-8.39, -6.67, 19.78], [-2.04, -4.59, 21.07], [-4.16, -6.43, 20.84], [-5.09, -9.54, 33.57], [-7.19, -11.18, 33.16], [-2.75, -10.34, 32.55], [-7.43, -8.75, 32.54], [-8.28, -12.02, 31.05], [-6.11, -10.34, 31.05], [-6.35, -7.91, 30.4], [-8.46, -9.54, 30.07], [-5.09, -9.54, 28.62], [-7.19, -11.18, 28.34], [-2.76, -10.35, 27.64], [-7.42, -8.74, 27.64], [-8.26, -12.01, 26.14], [-6.12, -10.35, 26.14], [-6.36, -7.93, 25.45], [-8.46, -9.58, 25.11], [-5.11, -9.74, 23.69], [-7.13, -11.37, 22.91], [-2.72, -10.37, 22.67], [-7.41, -8.85, 22.76], [-8.63, -11.97, 20.81], [-6.27, -10.26, 20.78], [-6.41, -7.72, 20.78], [-8.59, -9.34, 20.38], [-9.3, -12.81, 33.57], [-1.3, -1.37, 33.16], [-3.59, -0.53, 32.55], [-4.9, -12.02, 32.54], [-2.39, -2.21, 31.05], [-0.22, -0.53, 31.05], [-3.83, -11.18, 30.4], [-5.93, -12.81, 30.07], [-9.3, -12.81, 28.62], [-1.3, -1.37, 28.34], [-3.6, -0.54, 27.64], [-4.9, -12.01, 27.64], [-2.37, -2.2, 26.14], [-0.23, -0.54, 26.14], [-3.82, -11.21, 25.5], [-5.92, -12.83, 24.88], [-9.42, -12.84, 23.53], [-1.36, -1.22, 22.31], [-3.81, -0.63, 22.16], [-4.69, -11.85, 21.95], [-2.77, -2.31, 20.38], [-0.36, -0.24, 19.59], [-3.99, -10.89, 19.7], [-6.24, -12.75, 19.91], [-3.41, -3.0, 33.57], [-5.51, -4.64, 33.16], [-1.06, -3.8, 32.55], [-5.74, -2.21, 32.54], [-6.59, -5.48, 31.05], [-4.43, -3.8, 31.05], [-4.67, -1.37, 30.4], [-6.77, -3.0, 30.07], [-3.41, -3.0, 28.62], [-5.51, -4.64, 28.34], [-1.07, -3.81, 27.64], [-5.74, -2.2, 27.64], [-6.58, -5.47, 26.14], [-4.44, -3.81, 26.14], [-4.66, -1.33, 25.46], [-6.77, -2.93, 25.25], [-3.32, -2.78, 23.59], [-5.48, -4.59, 23.67], [-0.98, -3.69, 23.01], [-5.73, -2.2, 22.77], [-6.54, -5.39, 21.55], [-4.55, -3.83, 21.19], [-4.9, -1.31, 19.77], [-6.92, -2.78, 20.48]], "largest_force_eV_per_A": 0.025}, "notes_on_the_results": {"warnings": ["The joined cell has rearranged, moving an atom of Cu in Cu₃Sn by 1.6 Å, and another search could end elsewhere.", "The crystals have begun to react or mix, and the values include that. These atoms have lost at least half of their shortest bonds to their own crystal, and are bonded to the other: 1 Cu of Cu₃Sn (from Cu to Hf)."]}, "run_times": ["structure search with the learned potential PET-MAD and D3 (156 atoms): 341 s on 16 vCPUs (AMD EPYC).", "r²SCAN+rVV10 relaxation of a slab in our DFT code, 7 runs (60 to 156 atoms): 286 to 2,510 s each on 16 vCPUs (AMD EPYC, Intel Xeon).", "r²SCAN+rVV10 single point of a slab in our DFT code, 3 runs (156 atoms): 412 to 1,068 s each on 60 vCPUs (AMD EPYC, Intel Xeon).", "r²SCAN+rVV10 single point of a slab in our DFT code, 4 runs (60 to 96 atoms): 175 to 519 s each on 16 vCPUs (Intel Xeon)."]}